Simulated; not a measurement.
{"formula": "SnCl4·8H2O", "space_group": "C2/c", "property": "Mössbauer parameters", "of": {"nucleus": "119Sn"}, "method": {"name": "r²SCAN+rVV10", "program": "dft", "known_error": "In our tests its isomer shifts missed 27 measured ones by 0.12 mm/s on average, and its splittings were typically a quarter off, and too large for tin(II)."}, "notes": ["The parameters are for atoms at rest. Velocities are for the γ ray of 23.87 keV. The splitting has the sign of eQVzz, for the excited level's tabulated quadrupole moment Q of −132 mb (Stone, IAEA, INDC(NDS)-0833, 2021).", "The isomer shift is against CaSnO₃ or SnO₂, from the density at the nucleus by a straight line that is fitted to the measured shifts of 27 sites. How well it ranks similar crystals hasn't been tested.", "Spin–orbit coupling is left out, which can move the gradients at and beside Sn. In our tests it moved some heavy elements' by next to nothing, and Bi's in Bi₂Se₃ by over half.", "The remaining notes are on the crystal's structure and ground state.", "In a crystal of molecules, the gap in r²SCAN+rVV10 was typically 35 to 45% narrower than by G₀W₀ in our tests."], "values": {"sites": {"Sn": {"isomer_shift_mm_per_s": 0.41, "quadrupole_splitting_mm_per_s": 0.24, "Vzz_1e21_V_per_m2": -2.79, "asymmetry": 0.57, "Vzz_axis": "at 88° to its shortest bond (to O)"}}}, "structure": {"cell": {"a": 15.403, "b": 7.899, "c": 12.251, "beta": 120.65}, "sites": [["Sn", "4e", 0, 0.1258, 0.25], ["O", "8f", 0.0033, 0.0635, 0.6311], ["O", "8f", 0.1114, 0.3249, 0.9169], ["O", "8f", 0.173, 0.1145, 0.645], ["O", "8f", 0.2497, 0.3055, 0.8484], ["H", "8f", 0.0378, 0.169, 0.8828], ["H", "8f", 0.0681, 0.0886, 0.632], ["H", "8f", 0.0805, 0.436, 0.9041], ["H", "8f", 0.1579, 0.3277, 0.8831], ["H", "8f", 0.174, 0.1677, 0.5744], ["H", "8f", 0.2103, 0.1901, 0.7201], ["H", "8f", 0.1964, 0.2516, 0.0764], ["H", "8f", 0.2228, 0.0831, 0.1552], ["Cl", "8f", 0.0147, 0.3358, 0.116], ["Cl", "8f", 0.1805, 0.0963, 0.3822]], "relaxed_in": "r²SCAN+rVV10", "starting_structure": "a measured one from the Crystallography Open Database"}, "ground_state": {"method": "r²SCAN+rVV10", "program": "dft", "energy_above_hull_meV_per_atom": 0, "magnetic_order": "none"}, "notes_on_the_results": {"notes": ["By Löwdin's projections, Sn's valence shell holds 0.97 s and 1.65 p electrons, of which the p orbital along the axis of Vzz holds 0.58 electrons, and the two across it 0.53 each on average. These counts move charge from anions to cations, so they compare only between sites with like neighbours, and to about 0.03 electron. In our tests an imbalance of under 0.2 electron followed the gradient poorly. In a few test crystals an s electron was worth about +3.6 mm/s of shift, and a p electron −0.4.", "The remaining notes are on the crystal's structure and ground state.", "Its volume ends 7% smaller than in the measured structure from which it began. The calculation leaves out thermal and zero-point expansion."]}, "run_times": {"this_property": ["r²SCAN+rVV10 single point with electric field gradients (58 atoms, 60 k-points): 21 s on 16 vCPUs (AMD EPYC).", "r²SCAN+rVV10 single point (58 atoms, 60 k-points): 29 s on 16 vCPUs (AMD EPYC).", "Together these used 13 vCPU-minutes."]}}